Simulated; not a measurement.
{"formula": "Eu2CuS3", "space_group": "Pnma", "property": "orbital make-up of the electronic states", "method": {"name": "r²SCAN, with Löwdin's projections of the states", "program": "our DFT code", "known_error": "In our tests on 61 crystals, our DFT code and VASP agreed within 0.05 eV on a centre and 1 point on a share nine times in ten, but another choice of orbitals often changes a share by 10 to 60% of itself, and typically moves a centre by 0.1 eV, or by 0.3 for an early metal's d and 0.7 for a metal's p."}, "notes": ["Our DFT code projects the states on free atoms' orbitals, made orthogonal by Löwdin's method, and our own script averages over energy, so counts and shares are approximate.", "A shell's centre is the mean energy of the middle 80% of its filled states, over all its element's atoms, and its marks are the means around their 10% and 90% points. Its count includes its share of the bonds, so a formally empty shell has one too.", "Energies are from the Fermi level, and states are counted down to −12 eV, or −17 for Eu 5d and S 3p. A shell may have gaps between its marks, so its centre is a mean and needn't be a level. Weight in a distant band can pull a mark far out, and the centre too.", "Densities of states are of both spins, and are converged to about 5%, except beside narrow peaks and in dips. Those at the Fermi level are averaged over about 0.1 eV, so beside a steep edge they take in its tail.", "The rest of the states lies in shells that aren't named, such as most elements' outer s, or in no orbital, as between the atoms. Most metals' empty p shells aren't projected on, so their neighbours' counts and shares take in part of that weight.", "The d shell of Eu is wide enough to take in part of the neighbours' states, so its weight in the filled states and at the Fermi level can be too high.", "These states are calculated without spin–orbit coupling, which would split Eu 4f.", "The remaining notes are on the crystal's structure and ground state.", "r²SCAN can make the volume of a compound of divalent Eu 5% too small.", "r²SCAN can choose the wrong magnetic order in a metal."], "caution": "The crystal's structure or ground state is in some doubt; see the notes after the results.", "structure": {"cell": {"a": 11.066, "b": 3.982, "c": 11.505}, "sites": [["Eu", "4c", -0.0083, 0.25, 0.1831], ["Eu", "4c", 0.3188, 0.25, 0.9914], ["Cu", "4c", 0.2451, 0.25, 0.7128], ["S", "4c", 0.0529, 0.25, 0.6337], ["S", "4c", 0.2227, 0.25, 0.3088], ["S", "4c", 0.3779, 0.25, 0.5569]], "relaxed_in": "r²SCAN", "starting_structure": "a calculated one from the Materials Project"}, "values": {"filled_shells": {"Eu 5d": {"electrons_per_atom": 1.6, "centre_eV": null, "lower_mark_eV": null, "upper_mark_eV": -1.2}, "Eu 4f": {"electrons_per_atom": 6.6, "centre_eV": -0.55, "lower_mark_eV": -0.9, "upper_mark_eV": -0.2}, "Cu 3d": {"electrons_per_atom": 9.6, "centre_eV": -2.33, "lower_mark_eV": -4.0, "upper_mark_eV": -0.9}, "S 3p": {"electrons_per_atom": 4.7, "centre_eV": -3.08, "lower_mark_eV": -4.7, "upper_mark_eV": -1.0}}, "states_at_the_fermi_level_per_eV_per_atom": 1.13, "mean_states_per_eV_per_atom_in_ranges_from_the_fermi_level": {"−1.5 to 0 eV": 2.05, "−0.3 to 0 eV": 1.11, "0 to 0.3 eV": 0.57, "0 to 1.5 eV": 0.12}, "shares_at_the_fermi_level_percent": {"Eu 4f": 80, "S 3p": 12, "Cu 3d": 4, "Eu 5d": 2, "the rest": 1}, "states_at_the_fermi_level_per_eV_per_atom_of_its_element": {"Eu 5d": 0.072, "Eu 4f": 2.71, "Cu 3d": 0.28, "S 3p": 0.28}}, "ground_state": {"method": "r²SCAN", "program": "our DFT code", "energy_above_hull_meV_per_atom": 0, "magnetic_order": "ferromagnetic"}, "notes_on_the_results": {"notes": ["Part of Eu 5d lies far down, among the s bands, which pull its lower mark down to −12.7 eV, and can pull its centre too, which comes out at −4.60 eV, so neither is given as a value.", "Within 1.5 eV of the Fermi level the density of states, per eV and atom and averaged over about 0.1 eV, is highest (4.41) at −0.45 eV. It stays above half of that from −0.83 to −0.33 eV. Unaveraged, it is under 0.002, as in a gap or a very light band, from about +0.28 to +1.13 eV.", "The remaining notes are on the crystal's structure and ground state.", "The crystal's relaxation moved far from the starting structure.", "r²SCAN puts europium's filled 4f states too high, which often closes a gap, and then makes its magnetic order unreliable. In that functional the crystal's electrons nearly fill whole bands, so the real one may well be a semiconductor."]}, "run_times": {"this_property": ["Our DFT code, r²SCAN single point with density of states (24 atoms, 108 k-points, 612-point k-mesh for the density of states, spin-polarised): 5.1 min on 16 vCPUs (AMD EPYC)."]}}